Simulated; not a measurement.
{"formula": "Na3ScCl6", "space_group": "P2_1/c", "property": "dielectric response", "method": {"name": "r²SCAN perturbation theory, at 0 K", "program": "dft", "known_error": "In our tests against measurements, in r²SCAN, electronic permittivities under 5, in transition metals' compounds, were typically 10% off (4 crystals), and static ones under 20 were 4% off (85, mostly measured at room temperature)."}, "notes": ["The indices and the reflectance, at normal incidence, hold well below the gap and above the vibrations, and the polarisability is by Clausius and Mossotti's relation. A single permittivity is a mean over directions, and the single index and the reflectance follow from the mean electronic permittivity. The principal indices are listed lowest first, and the birefringence is their spread.", "Tensors have x along a and y in the plane of a and b, and a Born tensor is that of the atom at its site's listed position, with a row for each direction of the field. An element's sites are numbered in the structure's order.", "The listed frequencies are harmonic, at Γ and transverse, with each degenerate set given once. Stability away from Γ wasn't calculated.", "The remaining notes are on the crystal's structure and ground state.", "The gap of a halide in r²SCAN is typically 25 to 35% too narrow, by our tests."], "structure": {"cell": {"a": 6.653, "b": 7.142, "c": 11.884, "beta": 123.66}, "sites": [["Na", "2a", 0, 0, 0], ["Na", "4e", 0.2127, 0.086, 0.7455], ["Sc", "2d", 0.5, 0, 0.5], ["Cl", "4e", 0.1306, 0.1774, 0.4354], ["Cl", "4e", 0.2601, 0.7036, 0.4255], ["Cl", "4e", 0.4037, 0.0531, 0.2665]], "relaxed_in": "r²SCAN", "starting_structure": "a calculated one from the Materials Project"}, "values": {"static_permittivity": 10.0, "electronic_permittivity": 2.79, "ionic_permittivity": 7.24, "refractive_index": 1.67, "principal_refractive_indices": [1.666, 1.671, 1.678], "birefringence": 0.012, "reflectance_below_the_gap": 0.063, "electronic_polarisability_Å3_per_formula_unit": 21.0, "static_permittivity_tensor": [[7.41, 0, -0.48], [0, 7.04, 0], [-0.48, 0, 15.7]], "electronic_permittivity_tensor": [[2.79, 0, 0.02], [0, 2.79, 0], [0.02, 0, 2.81]], "born_charges_e": [{"site": "Na1", "mean": 1.21, "tensor": [[1.18, 0.09, -0.12], [-0.09, 1.25, 0.01], [0.12, 0.06, 1.2]]}, {"site": "Na2", "mean": 1.17, "tensor": [[1.16, 0.01, 0.07], [0.05, 1.19, 0.04], [-0.02, 0.12, 1.17]]}, {"site": "Sc", "mean": 3.44, "tensor": [[3.45, 0.08, 0.1], [-0.03, 3.46, -0.06], [0.04, 0.04, 3.42]]}, {"site": "Cl1", "mean": -1.16, "tensor": [[-1.48, 0.44, -0.18], [0.46, -1.14, 0.14], [-0.18, 0.1, -0.86]]}, {"site": "Cl2", "mean": -1.19, "tensor": [[-1.04, -0.42, -0.18], [-0.42, -1.62, -0.31], [-0.19, -0.31, -0.9]]}, {"site": "Cl3", "mean": -1.15, "tensor": [[-0.96, 0.01, 0.31], [0.05, -0.79, 0.17], [0.31, 0.15, -1.71]]}], "infrared_active_frequencies_cm-1": [40, 42, 74, 83, 84, 88, 91, 93, 100, 108, 115, 117, 122, 129, 133, 140, 147, 154, 164, 168, 171, 182, 185, 201, 202, 215, 218, 275, 285, 288, 303, 316, 319], "permittivity_that_each_adds": [2.6, 0.06, 0.09, 0.05, 0.36, 0.08, 0.12, 0.06, 0.65, 0.1, 0.47, 0.0, 0.11, 0.02, 0.29, 0.01, 0.16, 0.0, 0.09, 0.46, 0.03, 0.19, 0.09, 0.0, 0.07, 0.01, 0.02, 0.31, 0.36, 0.27, 0.01, 0.1, 0.01], "other_optical_frequencies_cm-1": [51, 58, 71, 85, 91, 91, 98, 112, 120, 126, 136, 141, 156, 157, 168, 169, 173, 187, 209, 217, 220, 237, 282, 282], "highest_polar_longitudinal_frequency_cm-1": 360}, "ground_state": {"method": "r²SCAN", "program": "dft", "energy_above_hull_meV_per_atom": 0, "magnetic_order": "none"}, "notes_on_the_results": {"notes": ["Of the 7.24 that the ions add to the mean permittivity, 2.60 comes from the vibration at 40 cm⁻¹ (kinetic energy 68% Cl and 22% Na) and 0.65 from that at 100 cm⁻¹ (55% Cl and 44% Na). The polar vibrations' mean frequency, weighted by what each adds and taken over inverse squares, is 61 cm⁻¹.", "The lowest optical vibration's kinetic energy is 68% Cl and 22% Na, and the highest one's 62% Sc and 37% Cl.", "The structure's symmetry forbids piezoelectricity."]}, "run_times": {"this_property": ["r²SCAN DFPT Γ-point phonons, permittivity and Born charges with their ground state (20 atoms, 24 k-points, further k-points of its own for the field's response): 45 s on 16 vCPUs (AMD EPYC)."]}}